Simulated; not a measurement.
{"formula": "ScVO4", "space_group": "I4_1/amd", "property": "point defect", "of": {"defect": "Mo on V's site"}, "method": {"name": "HSE06 supercell at one k-point, with the atoms relaxed from where r²SCAN left them after a search in PBEsol, and corrected for its size, with r²SCAN's changes of energy in a larger supercell of 192 atoms", "program": "VASP 6.6.1, with our DFT code for the band gap and the permittivities, and pydefect 0.10.1 for the correction", "known_error": "Twenty donors' levels were 0.13 eV from measured ones on average, but the eight deeper than 0.1 eV were 0.3 off and the worst 1.2; those tests had no larger supercell and no relaxation in the hybrid."}, "notes": ["Charges from +1 to −1 were calculated, in a supercell of 72 atoms whose images lie 9.6 Å apart. There, at one mean-value k-point, away from Γ, VASP relaxed seven defect structures with PBEsol, and then, with r²SCAN, the best at each charge that the defect held. A relaxation stops, often at its first step in the second functional, once it is predicted to gain under 4 meV more in the first or 8 meV in the second, and that gain is counted. One that runs out of steps may have up to 50 meV left. The size correction (after Kumagai and Oba) uses a static permittivity of 13 to 28 by axis.", "Only the nearest neighbours are listed, so longer bonds may be left out.", "In such a compound of V, HSE06's gap may be too wide as well as too narrow, and the levels' depths err with it.", "The remaining notes are on the crystal's structure and ground state.", "In our tests on thirteen oxides of pentavalent V, the gap in r²SCAN was from 13% narrower than the measured one to 30% wider, and more often wider."], "structure": {"origin_choice": 2, "cell": {"a": 6.781, "c": 6.116}, "sites": [["Sc", "4a", 0, 0.75, 0.125], ["V", "4b", 0, 0.25, 0.375], ["O", "16h", 0, 0.0571, 0.197]], "relaxed_in": "r²SCAN", "starting_structure": "a measured one from the Crystallography Open Database"}, "values": {"host_band_gap_eV": 4.24, "stable_charges": [1, 0], "further_charges_may_be_stable": true, "transition_levels": [{"charges": "+1/0", "above_valence_band_eV": 3.9, "below_conduction_band_eV": 0.34}], "capture_of_a_carrier": {"charge_before": 0, "captures": "hole", "zero_phonon_line_eV": 3.9, "relaxation_energy_eV": 1.21, "mean_phonon_energy_meV": 83, "huang_rhys_factor": 14.6, "classical_barrier_to_nonradiative_capture_eV": 1.5, "emission_peak_if_radiative_eV": 2.69, "emission_width_at_300_K_eV": 0.77}}, "ground_state": {"method": "r²SCAN", "program": "our DFT code", "energy_above_hull_meV_per_atom": 0, "magnetic_order": "none"}, "notes_on_the_results": {"notes": ["VASP then relaxed the perfect cell and two of the defect's structures in HSE06, on the same lattice. The perfect cell's atoms moved by up to 0.01 Å, which gained 0.13 eV, and the defect's structures were given the same moves beforehand. The valence-band top is the perfect cell's highest level, moved by r²SCAN's step from its k-point to the true top. The gap of 4.24 eV is HSE06's by our DFT code on r²SCAN's structure, plus the 0.08 eV by which relaxing widened it at the cell's k-point.", "With r²SCAN, VASP also relaxed the states that are stable or nearly so in a larger supercell, of 192 atoms whose images lie 13.6 Å apart, and corrected them likewise. That changed their energies by +0.03 eV at +1 and −0.05 eV at 0. HSE06 wasn't run in that cell, and its energies at those charges are given the same changes.", "As the Fermi level rises through the gap, the defect's charge goes from +1 to 0. (+1/0) lies 3.90 eV above the valence-band top and 0.34 eV below the conduction-band bottom. No negative state was found to be stable in the gap (but no starting structure put a second electron into the first one's distortion).", "Counting from the valence-band top, the study from r²SCAN's energies, in HSE06's gap of 4.16 eV on r²SCAN's structure, has (+1/0) at 3.65 eV. That study's energy at a charge of 0 isn't plain r²SCAN's, whose self-interaction tends to spread a carrier. The trapped electron's energy is taken from its orbital, as calculated in the same structure without that carrier.", "At a charge of +1, it has 4 O at 1.74 Å, where V had 4 O at 1.69 Å. At a charge of 0, with one unpaired electron and 79% of the atoms' spin on one Mo, it has 4 O at 1.80 Å, where V had 4 O at 1.69 Å.", "The defect's own relaxation in HSE06 gained 0.00 eV at +1 and 0.00 eV at 0. With self-interaction taken out, the study in r²SCAN traps an electron 0.51 eV from the conduction-band bottom, at a charge of 0. Methods can differ by half an eV or more on such a carrier, even on one structure.", "At a charge of 0 the defect can capture a hole from the valence-band top, which frees 3.90 eV. The atoms then move, by 2.0 amu^½ Å in mass-weighted distance, and give 1.21 eV to phonons, so the emission peaks at 2.69 eV. Of that relaxation, 0.35 eV is the correction for the cell's size, mostly for the ions' polarisation beyond it. The motion and its forces are only those within the cell. By the forces that set off that motion, the phonons' mean energy is 83 meV, and so the Huang–Rhys factor is 15. That makes the band 0.74 eV wide at half its height in the cold, and 0.77 eV at 300 K. The two states' parabolas cross 1.5 eV up, which is the classical barrier to capture without light. Any error in HSE06's gap passes into these energies. Stiff modes rule the phonons' mean energy, so the Huang–Rhys factor is a lower bound. In our one test, HSE06 put the emission of C in GaN 0.6 eV too low.", "Where Mo has a partly filled d or f shell, its levels are less sure, since its starting structures and spins are r²SCAN's, and a hybrid too can misplace such a shell. At a charge of −1 the extra electrons spread widely from each of the search's usual starting structures that settled in PBEsol, whose conduction band lies too low. So three distorted starting structures were relaxed again at a k-point where that band lies 0.33 eV higher. None gave a settled structure with those electrons localised in the gap. A DX centre isn't ruled out."]}, "run_times": {"this_property": ["Our DFT code, r²SCAN single point (12 atoms, 4×4×4 k-mesh): 4 s on 4 vCPUs (Intel Xeon).", "Our DFT code, HSE06 single point (12 atoms, 32 k-points): 7 s on 16 vCPUs (AMD EPYC).", "Our DFT code, r²SCAN single point with band energies (12 atoms, 5×5×5 k-mesh, bands at 4 k-points): 4 s on 4 vCPUs (Intel Xeon).", "Our DFT code, r²SCAN DFPT Γ-point phonons, permittivity and Born charges with their ground state (12 atoms, 4×4×4 k-mesh, further k-points of its own for the field's response): 4 s on one H100 GPU.", "pydefect, finite-size charge corrections, 17 runs: 2 to 4 s each on 4 vCPUs, summing to 42 s.", "Its runs, timed or not, include those on the perfect crystal, and the semilocal search for the defect's structures."]}}